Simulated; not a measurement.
{"formula": "LaPt2Ga", "space_group": "Pnma", "property": "optical response and colour of a metal", "method": {"name": "r²SCAN", "program": "dft", "known_error": "In our tests on 21 metals, its reflectance near 633 nm missed the measured one by 4 percentage points in the median, but by 19 to 28 in copper, TiN and AuAl₂, and in an earlier test by 38 in VN."}, "notes": ["The spectrum is that of independent particles, without local fields or spin–orbit coupling. The free electrons' damping isn't calculated, but taken as 0.1 eV. The transitions between bands are smeared by 0.1 eV, and their lifetimes, which would smooth peaks and dips, are left out.", "A reflectance is a flat surface's at normal incidence, and the colour is that of its mirror reflection in daylight. They and ε are means over polarisations. The film is free-standing and has that mean ε, and the sunlight is AM1.5G. The sphere is far smaller than the wavelength, and a value for a range is a mean over photon energy.", "r²SCAN misplaces the f levels of La, so the transitions from or to them are unreliable.", "The lowest plasmon is taken as the first energy at which ε₁ rises through zero with an ε₂ under 2, or under 5 if that zero is sharp. The strongest peak of energy loss can lie far higher. Over 8 eV ε₁ often grazes zero, so the plasmon can be many eV wide, and another zero could have counted. Its energy hasn't been tested against measurement."], "values": {"unscreened_plasma_energy_of_free_electrons_eV": 3.0, "least_unscreened_plasma_energy_over_polarisations_eV": 2.46, "polarisation_of_plasmon_and_onset": "along b", "lowest_plasmon_eV": 12.89, "interband_onset_eV": null, "reflectance_percent": {"450 nm": 51, "550 nm": 56, "633 nm": 55, "650 nm": 55}, "permittivity_at_633_nm": {"ε1": 5.4, "ε2": 27}, "interband_ε2": {"0.5 eV": 59, "0.75 eV": 35, "1 eV": 30, "1.25 eV": 25, "1.5 eV": 19, "2 eV": 26, "3 eV": 14, "5 eV": 8.2}, "colour_CIELAB": {"L*": 79, "a*": -1, "b*": 4, "C*": 4}, "sunlight_absorbed_by_an_opaque_piece_percent": 45, "daylight_through_a_10_nm_film_percent": 20, "width_of_hyperbolic_range_eV": 0.0, "absorption_of_a_small_sphere_in_water_um2_per_um3": {"400 to 700 nm": 14, "700 to 1350 nm": 5.0}, "mean_interband_ε2_from_800_to_2500_nm": 31}, "structure": {"cell": {"a": 7.57, "b": 7.048, "c": 5.949}, "sites": [["La", "4c", 0.0275, 0.25, 0.1513], ["Pt", "8d", 0.1773, 0.0532, 0.5844], ["Ga", "4c", 0.375, 0.25, 0.8505]], "relaxed_in": "r²SCAN", "starting_structure": "a calculated one from the Alexandria database"}, "ground_state": {"method": "r²SCAN", "program": "dft", "energy_above_hull_meV_per_atom": 14, "magnetic_order": "none"}, "notes_on_the_results": {"notes": ["The free electrons' plasma energy is 3.00 eV (2.5 along a, 3.6 along b and 2.8 along c). The plasmon is given for light polarised along b, where the crystal conducts best. That polarisation's ε₁ first rises through zero at 1.25 eV, but with an ε₂ of 25 that is too damped to count as a plasmon. The lowest zero that is sharp, or has little loss, is the plasmon at 12.89 eV.", "Up to 8 eV, the mean ε₂ of the transitions between bands has a local peak of 26 at 2.0 eV. For light polarised along b, the ε₂ of the transitions between bands is already over 1 at 0.3 eV, the lowest energy that is looked at, so no onset is given. A clear window, in which it stays under 1 just above the plasmon, is looked for only where the plasmon lies under 5 eV.", "At 633 nm, depending on the polarisation, it reflects 53% along a, 54% along b and 59% along c, a contrast of 6 points.", "The absorption of a small sphere of it in water has no strong, clear peak between 0.5 and 5 eV, but rises to 59 μm² per μm³ by 5 eV. The sphere's plasmon needs ε₁ near −3.5 and a small ε₂.", "From 0.47 eV to 1.38 eV, ε₁ is negative for one polarisation and positive for another, and that is the widest of several such stretches. But to count as hyperbolic it has to be larger in size than ε₂ in both, and no such range is 0.05 eV wide. Within that stretch it comes nearest at 0.86 eV, where ε is 13 + 36i along a, −12 + 34i along b and 1.7 + 26i along c.", "The remaining notes are on the crystal's structure and ground state.", "The crystal lies 14 meV per atom above another structure of this formula, one from Alexandria in space group Pnma too but with its atoms arranged differently."]}, "run_times": {"this_property": ["r²SCAN single point with independent-particle optics (16 atoms, 200 k-points, 100-point k-mesh for the optics, 302 bands, k·p interpolation between the k-points): 1.7 min on 16 vCPUs (Intel Xeon)."]}}